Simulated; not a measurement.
{"formula": "YIn(PO4)2", "space_group": "I-4m2", "property": "spin–orbit splittings at the band edges", "method": {"name": "r²SCAN with spin–orbit coupling", "program": "dft", "known_error": "In our tests on 11 semiconductors with no atom heavier than tellurium, r²SCAN's split-off energies were typically 5% under the measured ones (in Carrier and Wei, arXiv:cond-mat/0403409), while its gaps are usually too narrow, and its spin splittings have had only one test against measurement (Sakano et al., arXiv:1205.3005)."}, "notes": ["The bands, and so the gap, were made self-consistent with spin–orbit coupling, with no atom moved.", "The remaining notes are on the crystal's structure and ground state.", "The gap in r²SCAN is typically 20 to 30% too narrow, by our tests."], "structure": {"cell": {"a": 6.817, "c": 5.949}, "sites": [["Y", "2a", 0, 0, 0], ["In", "2c", 0, 0.5, 0.25], ["P", "2b", 0, 0, 0.5], ["P", "2d", 0, 0.5, 0.75], ["O", "8i", 0.1774, 0, 0.6614], ["O", "8i", 0.3258, 0, 0.085]], "relaxed_in": "r²SCAN", "starting_structure": "a calculated one, made by putting other elements into a structure from the Materials Project or the Crystallography Open Database and relaxing it with the learned potential PET-OMat"}, "values": {"r²SCAN_gap_without_the_coupling_eV": 4.14, "r²SCAN_gap_with_the_coupling_eV": 4.14, "valence_top_at": "Γ", "conduction_bottom_at": "Γ", "valence_spin_splitting_meV": 0, "valence_spin_splitting_coefficient_α_eV_Å": "under 0.05", "conduction_spin_splitting_meV": 0, "conduction_spin_splitting_coefficient_α_eV_Å": "under 0.05"}, "ground_state": {"method": "r²SCAN", "program": "dft", "energy_above_hull_meV_per_atom": 28, "magnetic_order": "none"}, "notes_on_the_results": {"notes": ["Without the coupling, neither edge is a threefold level that lies clear of the other bands, so no split-off energy is given.", "Spins at the valence edge: the band's two branches lie within 1 meV of each other. Near Γ they have no splitting that is linear in k, or one with a coefficient under 0.05 eV Å.", "Spins at the conduction edge: the band's two branches lie within 1 meV of each other. Near Γ they have no splitting that is linear in k, or one with a coefficient under 0.05 eV Å."]}, "run_times": {"this_property": ["r²SCAN+SOC single point with band energies (12 atoms, 4×4×4 k-mesh, with a search for the band edges over many further k-points): 15 s on 16 vCPUs (AMD EPYC)."]}}